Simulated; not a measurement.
{"formula": "SrZrO3", "space_group": "Pnma", "property": "relaxed structure and ground state", "method": {"name": "RPBE", "program": "dft", "in_general": "The crystal is relaxed with density functional theory in a plane-wave PAW code, using RPBE, a GGA functional, with spin. DFT starts from a learned potential's guess (PET-MAD or PET-OMat) where that lies near the starting structure, and from the starting structure too where the guess goes far. A few collinear magnetic orders are tried wherever a moment survives, and the relaxation keeps the starting symmetry unless such an order lowers it. All this is at 0 K, for perfectly ordered crystals, without zero-point energy, spin–orbit coupling, a Hubbard U or long-range dispersion forces."}, "structure": {"cell": {"a": 5.926, "b": 8.328, "c": 5.874}, "sites": [["Sr", "4c", 0.0287, 0.25, 0.4934], ["Zr", "4a", 0, 0, 0], ["O", "4c", 0.4821, 0.25, 0.5726], ["O", "8d", 0.2166, 0.5383, 0.7165]], "relaxed_in": "RPBE", "starting_structure": "a measured one from the Crystallography Open Database", "before_relaxation": {"space_group": "Pnma", "cell": {"a": 5.811, "b": 8.196, "c": 5.791}, "sites": [["Sr", "4c", 0.0242, 0.25, 0.496], ["Zr", "4a", 0, 0, 0], ["O", "4c", 0.488, 0.25, 0.589], ["O", "8d", 0.208, 0.525, 0.7197]]}}, "values": {"volume_Å3_per_atom": 14.49, "density_g_per_cm3": 5.2, "formation_energy_eV_per_atom": -3.107, "band_gap_eV": 3.69, "least_direct_gap_eV": 3.71, "magnetic_order": "none"}, "measured": ["Measured at an unlisted temperature: a = 5.811 Å, b = 8.196 Å and c = 5.791 Å (Cavalcante et al., Solid State Sciences 9, 1020, 2007; COD 1528398). The relaxed volume is 5.1% larger. In the measured cell, the relaxed fractional coordinates put every atom within 0.13 Å of its measured place."], "notes_on_the_results": {"notes": ["Relaxed SrZrO₃: space group Pnma, 20 atoms in the primitive cell, 14.49 Å³ per atom, 5.20 g/cm³", "Neighbours: Sr has 10 O at 2.56 to 3.34 Å [2 more O at 3.48 Å]. Zr has 6 O at 2.13 Å [ZrO₆ octahedron]. O1 has 2 Zr at 2.13 Å (156° apart) and 4 Sr (2 at 2.56 to 2.73 and 2 at 3.27 to 3.34 Å). O2 has 2 Zr at 2.13 Å (157° apart) and 3 Sr (1 at 2.60, 1 at 2.83 and 1 at 2.95 Å). The shortest Sr–Zr distance is 3.48 Å.", "Formation energy: −3.107 eV per atom, from fcc Sr (space group Fm-3m, ferromagnetic in RPBE, unlike the real metal), hcp Zr (space group P6_3/mmc) and O₂ molecules.", "Magnetism: no moments survive from a start with parallel spins.", "Band gap (RPBE): 3.69 eV, indirect, from the zone-boundary point k = (0.5, 0, 0.5) to Γ. The least direct gap is 3.71 eV, at Γ. Here k is in the reciprocal axes of the conventional cell."]}, "run_times": {"this_calculation": ["RPBE single point, 2 runs (20 atoms): 9 s (36 k-points, spin-polarised) and 13 s (150 k-points) on 4 vCPUs (AMD EPYC).", "RPBE relaxation (20 atoms, 36 k-points, 7 steps): 12 s on 4 vCPUs (AMD EPYC).", "RPBE single point with band energies (20 atoms, 36 k-points, bands at 73 k-points): 19 s on 16 vCPUs (AMD EPYC).", "RPBE single point with band energies (20 atoms, 36 k-points, bands at 26 k-points): 9 s on 4 vCPUs (AMD EPYC).", "Together these used 7.9 vCPU-minutes."]}}